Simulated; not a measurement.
{"formula": "EuCrF5", "space_group": "P2_1/c", "property": "orbital make-up of the electronic states", "method": {"name": "r²SCAN+U (U = 1 eV on Cr), with Löwdin's projections of the states", "program": "our DFT code", "known_error": "In our tests on eleven compounds of Cr to Ni, VASP's U, which acts on other orbitals than our DFT code's, gave the d states 1 to 9 points more of the valence edge, in one made the lowest empty state another band's, and moved the d states' centre up by up to 0.4 eV and the anion's p down by up to 0.6 in the five where those were compared, while another choice of orbitals often changes a share by 10 to 60% of itself."}, "notes": ["Our DFT code projects the states on free atoms' orbitals, made orthogonal by Löwdin's method, and our own script averages over energy, so counts and shares are approximate.", "A shell's centre is the mean energy of the middle 80% of its filled states, over all its element's atoms, and its marks are the means around their 10% and 90% points. Its count includes its share of the bonds, so a formally empty shell has one too.", "What a shell has below the lowest energy that is counted, as in the 2s bands of N, O and F, is left out, so its count can be short.", "Energies are from the Fermi level, and states are counted down to −12 eV. A shell may have gaps between its marks, so its centre is a mean and needn't be a level. Weight in a distant band can pull a mark far out, and the centre too.", "The U lowers the filled states of the shell that it acts on and raises the empty ones, so these figures depend on its size.", "Densities of states are of both spins, and are converged to about 5%, except beside narrow peaks and in dips. Those at the Fermi level are averaged over about 0.1 eV, so beside a steep edge they take in its tail.", "The rest of the states lies in shells that aren't named, such as most elements' outer s, or in no orbital, as between the atoms. Most metals' empty p shells aren't projected on, so their neighbours' counts and shares take in part of that weight.", "The d shell of Eu is wide enough to take in part of the neighbours' states, so its weight in the filled states and at the Fermi level can be too high.", "These states are calculated without spin–orbit coupling, which would split Eu 4f.", "The remaining notes are on the crystal's structure and ground state.", "r²SCAN can make the volume of a compound of divalent Eu 5% too small.", "r²SCAN+U can choose the wrong magnetic order, or give one to a crystal that really has none."], "caution": "The crystal's structure or ground state is in some doubt; see the notes after the results.", "values": {"filled_shells": {"Eu 5d": {"electrons_per_atom": 0.7, "centre_eV": -7.06, "lower_mark_eV": -8.2, "upper_mark_eV": -5.2}, "Eu 4f": {"electrons_per_atom": 6.7, "centre_eV": -0.46, "lower_mark_eV": -0.7, "upper_mark_eV": -0.2}, "Cr 3d": {"electrons_per_atom": 4.0, "centre_eV": -4.18, "lower_mark_eV": -7.8, "upper_mark_eV": -2.0}, "F 2p": {"electrons_per_atom": 5.6, "centre_eV": -6.65, "lower_mark_eV": -8.0, "upper_mark_eV": -5.5}}, "states_at_the_fermi_level_per_eV_per_atom": null, "mean_states_per_eV_per_atom_in_ranges_from_the_fermi_level": {"−1.5 to 0 eV": 0.67, "−0.3 to 0 eV": 0.6, "0 to 0.3 eV": 0.22, "0 to 1.5 eV": 0.17}, "shares_at_the_fermi_level_percent": {"Eu 4f": 88, "Cr 3d": 8, "F 2p": 2, "the rest": 1}, "states_at_the_fermi_level_per_eV_per_atom_of_its_element": null}, "structure": {"cell": {"a": 5.526, "b": 10.444, "c": 7.906, "beta": 110.37}, "sites": [["Eu", "4e", 0.0342, 0.0215, 0.2577], ["Cr", "4e", 0.3787, 0.2453, 0.596], ["F", "4e", 0.085, 0.1259, 0.5478], ["F", "4e", 0.1407, 0.1111, 0.0053], ["F", "4e", 0.3437, 0.2077, 0.3363], ["F", "4e", 0.3339, 0.6439, 0.3597], ["F", "4e", 0.4064, 0.5999, 0.8181]], "relaxed_in": "r²SCAN+U (U = 1 eV on Cr)", "starting_structure": "a guess, made by putting other elements into another crystal's structure, and relaxing or resizing it with learned potentials"}, "ground_state": {"method": "r²SCAN+U", "program": "our DFT code", "energy_above_hull_meV_per_atom": 33, "magnetic_order": "ferromagnetic", "kind_of_order_is_decided_in_this_method": false}, "notes_on_the_results": {"notes": ["No value is given for the states at the Fermi level, since the states vary too steeply with energy there for an average to describe them.", "Within 1.5 eV of the Fermi level the density of states, per eV and atom and averaged over about 0.1 eV, is highest (2.22) at −0.35 eV. It stays above half of that from −0.72 to −0.28 eV. Unaveraged, it is under 0.002, as in a gap or a very light band, from about −2.56 to −0.71 eV.", "The remaining notes are on the crystal's structure and ground state.", "The lowest calculated mixture of competing phases rests on the fitted energy of Cr, with which that metal's compounds are usually off by 0.1 eV for each of its atoms, and seldom by over 0.3. Alloys and other metal-rich compounds of Cr are left out in r²SCAN+U, and one of them might lower the mixture.", "The magnetic order is undecided, since the lowest states are too close to rank with confidence.", "The electrons with a U may settle in several states, and this is the lowest that a search found in this cell.", "r²SCAN puts europium's filled 4f states too high, which often closes a gap, and then makes its magnetic order unreliable. In that functional the crystal's electrons nearly fill whole bands, so the real one may well be a semiconductor."]}, "run_times": {"this_property": ["Our DFT code, r²SCAN+U single point with density of states (28 atoms, 140 k-points, 819-point k-mesh for the density of states, spin-polarised): 10 min on 16 vCPUs (Intel Xeon)."]}}